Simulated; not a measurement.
{"title": "Ligand's decomposition on a metal, on bare Ir(111): first OH is adsorbed alone; and in this step it breaks at its O–H bond", "sort": "ligand's decomposition on a metal", "process": "Steps of this sort occur in chemical vapour and atomic layer deposition. These molecules and this surface are one of many combinations that were calculated for comparison, and need not be a working process.", "equation": "OH* → O* + H*", "notation": "A star marks what is bound to the surface.", "surface": "bare Ir(111), carrying the product of H₂O → OH* + H", "molecules": ["H₂O, water"], "series": [{"series": "on several surfaces: first OH is adsorbed alone; and in this step it breaks at its O–H bond", "what_changes": "the surface", "here": "bare Ir(111)"}], "method": {"slab": "The slab was cut from the bulk crystal, with 4 atomic layers. The lowest 2 are held at the bulk's places. The cell has r²SCAN+rVV10's own lattice constants. For this record DFT relaxed all but the 32 held atoms of the slab's 66 (Ir₆₄HO), in a periodic cell of 10.84 by 10.84 Å at 120° (1.02 nm²) that is 22.5 Å high.", "dft": "Plane-wave PAW DFT in our DFT code, with a cutoff of 570 eV (around which the plane waves fade out), a 3×3 mesh of k-points shifted from Γ by 0.5 and 0.5 of a step, Gaussian smearing of 0.2 eV and a dipole correction. Structures were converged on r²SCAN+rVV10's own forces, to 0.03 eV/Å unless a doubt says otherwise, by our optimiser, in which a learned potential only chooses the next point. Each energy is then a single point with a search for lower electronic states, magnetic ones included. The values in rev-vdW-DF2 and RPBE are such single points on r²SCAN+rVV10's structures, and not those methods' own minima or saddles. RPBE has no dispersion term, so can put a state that dispersion binds, as it does a large adsorbed molecule, far too high.", "search": "Paths were searched with the potential PET-MAD (PET-MAD-S 1.6, learned from r²SCAN without spin), with D3(BJ) added. From 3 choices of reacting atoms it relaxed 192 poses with the bonds half made, tried to climb from 4 of them to saddles, and drove the bonds from 20 other starts, and found 24 paths, repeats included. The choices were of these sorts: with the ligand's H brought to an Ir atom bonded to nine Ir and one O; with the ligand's H brought to an Ir atom bonded to nine Ir. A second learned potential made 123 further searches for saddles. 6 of the lowest paths were then tried in DFT. The record gives one that runs downhill from the gas if there is one, and otherwise the lowest, preferring those without side reactions. Each saddle has a negative curvature in DFT, and was followed down on both sides. A lower path, or another reaction altogether, may exist.", "zero_point_terms": "They are harmonic, from the vibrations of 5 atoms at and around the reacting bonds, with all the others held. Each is for r²SCAN+rVV10's own states, and needn't suit a method whose value is between others.", "warnings": "The optimiser's points go through the program's interface for dynamics, which can warn of a trajectory's energy whenever the search jumps to an unrelated structure. A real change of electronic state at a given structure shows against its single point, and is then listed as a doubt."}, "known_errors": ["This sort of step hasn't been checked against measurements. Where 17 of our saddles' energies from the gas were set against experiments, mostly for small molecules on silicon and metals, r²SCAN+rVV10 was off by 0.38 eV on average (70% of their mean size), and too low in 16. On the same structures the error was 0.30 eV (55%) in rev-vdW-DF2, 0.28 eV (51%) in RPBE.", "In 97 random steps of this kind, searched with one potential, a second search with twice the tries found a path more than 0.1 eV lower, or one with no barrier, in 16, where barriers averaged 0.9 eV. Three slower ones hadn't ended, and neither search can find a mechanism that wasn't among its routes.", "On our structures, mostly of non-metals, VASP's single points repeated 133 of r²SCAN+rVV10's barriers to 0.008 eV on average (1% of their mean size), and 159 reaction energies to 0.012 eV (1%). A finer k-mesh moved such values by under 0.01 eV on average (under 1%), and by 0.17 eV at most.", "Energies are electronic ones, extrapolated to no smearing, with no zero-point, thermal or entropy terms and no spin–orbit coupling. They hold for this slab and coverage, and the slab's size wasn't varied for this case."], "reacting_bonds": {"site_and_mechanism": "with the ligand's H brought to an Ir atom bonded to nine Ir (as the search began, since a pair that it drew together doesn't meet on the path)", "bonds_to_break": ["O65–H66"], "pairs_that_the_search_drew_together": ["H66–Ir64"], "bonds_free_to_break_or_stay": ["O65–Ir49", "O65–Ir52"]}, "outcome": "One saddle was found on the path.", "values": [{"quantity": "barrier", "definition": "The energy of the saddle less that of the surface before the step.", "eV": {"r²SCAN+rVV10": 1.03, "rev-vdW-DF2": 0.92, "RPBE": 0.96}, "agreement": "The slab's 2 methods with dispersion span 0.11 eV, or 11% of r²SCAN+rVV10's value.", "zero_point_term_to_add_eV": {"r²SCAN+rVV10": -0.18}}, {"quantity": "reverse barrier", "definition": "The energy of the saddle less that of the path's end.", "eV": {"r²SCAN+rVV10": 1.29, "rev-vdW-DF2": 1.14, "RPBE": 1.12}, "agreement": "The slab's 2 methods with dispersion span 0.15 eV, or 12% of r²SCAN+rVV10's value.", "zero_point_term_to_add_eV": {"r²SCAN+rVV10": -0.08}}, {"quantity": "reaction energy", "definition": "The energy of the path's end less that of the surface before the step. It's negative where the step releases energy. The product is the minimum in which this path ends, and may not be the lowest.", "eV": {"r²SCAN+rVV10": -0.26, "rev-vdW-DF2": -0.22, "RPBE": -0.16}, "agreement": "The slab's 2 methods with dispersion agree on the sign, and span 0.04 eV, or 15% of r²SCAN+rVV10's value. RPBE, without dispersion, has the same sign as r²SCAN+rVV10.", "zero_point_term_to_add_eV": {"r²SCAN+rVV10": -0.1}}], "rate_constants": {"about": "log₁₀ of rates in s⁻¹ over one saddle at one site, by harmonic transition-state theory. Each takes its method's energies, and r²SCAN+rVV10's quantum vibrations of the atoms that the zero-point terms cover, with those under 50 cm⁻¹ raised to that. The spread is that of the methods with dispersion. It isn't the whole error, since tunnelling, other paths, anharmonic motion and the other atoms' entropy are left out. None is given where a barrier is too low for the theory, or from a molecule that the method binds by under 3kT. They haven't been checked against measurements, and aren't rates of growth or etching.", "tables": [{"of": "From the surface before the step over the saddle.", "rates": [{"celsius": 100, "log10_per_second": {"r²SCAN+rVV10": 1.3, "rev-vdW-DF2": 2.7, "RPBE": 2.1}, "spread_in_decades": 1.4}, {"celsius": 200, "log10_per_second": {"r²SCAN+rVV10": 3.7, "rev-vdW-DF2": 4.9, "RPBE": 4.4}, "spread_in_decades": 1.2}, {"celsius": 300, "log10_per_second": {"r²SCAN+rVV10": 5.4, "rev-vdW-DF2": 6.3, "RPBE": 5.9}, "spread_in_decades": 0.9}, {"celsius": 400, "log10_per_second": {"r²SCAN+rVV10": 6.5, "rev-vdW-DF2": 7.3, "RPBE": 7.0}, "spread_in_decades": 0.8}]}, {"of": "Backwards from the path's end over the saddle.", "rates": [{"celsius": 100, "log10_per_second": {"r²SCAN+rVV10": -3.5, "rev-vdW-DF2": -1.5, "RPBE": -1.2}, "spread_in_decades": 2.0}, {"celsius": 200, "log10_per_second": {"r²SCAN+rVV10": 0.0, "rev-vdW-DF2": 1.6, "RPBE": 1.8}, "spread_in_decades": 1.6}, {"celsius": 300, "log10_per_second": {"r²SCAN+rVV10": 2.3, "rev-vdW-DF2": 3.7, "RPBE": 3.8}, "spread_in_decades": 1.4}, {"celsius": 400, "log10_per_second": {"r²SCAN+rVV10": 4.0, "rev-vdW-DF2": 5.1, "RPBE": 5.2}, "spread_in_decades": 1.1}]}]}, "notes": ["A separate search over sites and conformers found no product of this equation alone that lies more than 0.05 eV below this path's."], "states": {"about": "All of these are r²SCAN+rVV10's, unless a key names another method. An atom's number is its place in the cell, and a bonded neighbour is any atom within about 1.3 times the sum of the covalent radii, which at a saddle can be a mere contact. Energies count from the surface before the step, with any arriving gas far away. An imaginary wavenumber is from DFT's curvature along a direction that the optimiser's model gave, so its size is a lower limit. Stiff vibrations are the harmonic ones above 1300 cm⁻¹, of the atoms around the reacting bonds alone. A d band's centre is taken from 10 eV below the Fermi level to 5 eV above. The dipole is the whole cell's, and is positive where its positive end is on top.", "in_order": [{"state": "the surface before the step", "is": "a minimum", "energy_eV": 0.0, "lengths_Å": {"O65–H66": 0.97, "H66–Ir64": 2.81, "O65–Ir49": 2.14, "O65–Ir52": 2.14}, "stiff_vibrations_per_cm": [3675], "bonded_neighbours_Å": {"Ir49": "O65 2.14, 9 Ir at 2.68 to 2.78", "Ir52": "O65 2.14, 9 Ir at 2.68 to 2.78", "Ir64": "9 Ir at 2.65 to 2.75", "O65": "H66 0.97, Ir52 2.14, Ir49 2.14", "H66": "O65 0.97"}, "bader_charges_e": {"Ir49": 0.15, "Ir52": 0.15, "Ir64": -0.1, "O65": -1.01, "H66": 0.58}, "work_function_eV": 5.4, "d_band_centres_from_the_fermi_level_eV": {"Ir49": -2.51, "Ir52": -2.5, "Ir64": -2.43}, "dipole_e_Å": 0.14}, {"state": "the path's start", "is": "a minimum", "energy_eV": 0.0, "lengths_Å": {"O65–H66": 0.97, "H66–Ir64": 3.87, "O65–Ir49": 4.41, "O65–Ir52": 2.14}, "other_bonds_since_the_reactants": "Ir51–O65 formed"}, {"state": "the saddle", "is": "a saddle", "energy_eV": 1.03, "lengths_Å": {"O65–H66": 1.44, "H66–Ir64": 3.22, "O65–Ir49": 4.35, "O65–Ir52": 2.03}, "imaginary_wavenumber_per_cm": 1230, "bonded_neighbours_Å": {"Ir49": "9 Ir at 2.66 to 2.73", "Ir52": "O65 2.03, 9 Ir at 2.70 to 2.78", "Ir64": "9 Ir at 2.67 to 2.73", "O65": "Ir51 2.03, Ir52 2.03", "H66": "Ir63 1.72"}, "bader_charges_e": {"Ir49": -0.07, "Ir52": 0.22, "Ir64": -0.06, "O65": -0.79, "H66": 0.21}, "work_function_eV": 5.74, "dipole_e_Å": -0.05, "other_bonds_since_the_reactants": "Ir51–O65 and Ir63–H66 formed"}, {"state": "the path's end", "is": "a minimum", "energy_eV": -0.26, "lengths_Å": {"O65–H66": 3.16, "H66–Ir64": 3.2, "O65–Ir49": 4.35, "O65–Ir52": 2.04}, "stiff_vibrations_per_cm": [2202], "bonded_neighbours_Å": {"Ir49": "9 Ir at 2.67 to 2.72", "Ir52": "O65 2.04, 9 Ir at 2.68 to 2.77", "Ir64": "9 Ir at 2.66 to 2.72", "O65": "Ir56 2.03, Ir51 2.04, Ir52 2.04", "H66": "Ir63 1.58"}, "bader_charges_e": {"Ir49": -0.06, "Ir52": 0.2, "Ir64": -0.05, "O65": -0.81, "H66": -0.06}, "work_function_eV": 5.69, "dipole_e_Å": -0.03, "other_bonds_since_the_reactants": "Ir51–O65, Ir56–O65 and Ir63–H66 formed"}]}, "structures": {"about": "Positions in Å of the reacting groups and the atoms that hold them, with the vacuum along +z. The slab is periodic in its plane, so two bonded atoms may be printed a cell apart. The minima and saddles are r²SCAN+rVV10's.", "the path's start": "Ir49 0.01 6.26 12.57; Ir51 2.69 1.57 12.63; Ir52 1.35 3.89 12.63; Ir56 4.13 3.95 12.54; Ir63 -0.06 1.53 12.54; Ir64 -1.37 3.92 12.57; O65 2.16 2.81 14.29; H66 1.43 2.39 14.76", "the saddle": "Ir49 0.01 6.26 12.57; Ir51 2.72 1.57 12.64; Ir52 1.36 3.92 12.64; Ir56 4.12 3.94 12.55; Ir63 -0.05 1.53 12.61; Ir64 -1.37 3.92 12.57; O65 2.05 2.75 14.15; H66 0.80 2.03 14.01", "the path's end": "Ir49 0.00 6.26 12.56; Ir51 2.72 1.53 12.64; Ir52 1.34 3.94 12.64; Ir56 4.10 3.93 12.64; Ir63 -0.04 1.54 12.65; Ir64 -1.35 3.93 12.56; O65 2.72 3.13 13.90; H66 0.00 1.56 14.24"}, "run_times": ["search for the lowest product with the learned potential PET-MAD and D3(BJ), 2 runs (66 to 67 atoms): 96 to 197 s each on 16 vCPUs (AMD EPYC).", "first guesses at the step's saddles with the learned potential PET-MAD and D3(BJ), 2 runs (66 to 67 atoms): 187 to 323 s each on 16 vCPUs (AMD EPYC).", "relaxations with a learned potential, and not DFT, 2 runs (66 atoms): 7 to 16 s each on one shared H100.", "checks of the proposed structures with the learned potential PET-MAD and D3(BJ), 3 runs (66 to 67 atoms): 18 to 46 s each on 8 vCPUs (AMD EPYC, Intel Xeon).", "r²SCAN+rVV10 relaxation in our DFT code, with the learned potential PET-MAD choosing the steps, 9 runs (64 to 66 atoms): 104 to 225 s each on 16 vCPUs (AMD EPYC, AMD EPYC 9755, Intel Xeon, Intel Xeon 6975P-C).", "r²SCAN+rVV10 single point in our DFT code, with a search for lower electronic states, 12 runs (64 to 66 atoms): 474 to 3,760 s each on 16 vCPUs (AMD EPYC, Intel Xeon).", "r²SCAN+rVV10 relaxation of a molecule in our DFT code, with the learned potential PET-MAD choosing the steps (3 atoms): 19 s on 8 vCPUs (AMD EPYC).", "r²SCAN+rVV10 single point of a molecule in our DFT code, with a search for lower electronic states (3 atoms): 15 s on 8 vCPUs (AMD EPYC).", "search for the step's paths with the learned potential PET-MAD and D3(BJ) (66 atoms): 951 s on 16 vCPUs (AMD EPYC).", "searches for saddles and their ends with a learned potential, and not DFT, 3 runs (66 atoms): 3 to 51 s each on one shared H100.", "turning groups about their bonds, with no energies: 3 s on 4 vCPUs (Intel Xeon).", "r²SCAN+rVV10 search for saddles and their ends in our DFT code, with the learned potential PET-MAD choosing the steps (66 atoms): 6,611 s on 16 vCPUs (Intel Xeon).", "rev-vdW-DF2 single point in our DFT code, with a search for lower electronic states (66 atoms): 410 s on 16 vCPUs (AMD EPYC).", "RPBE single point in our DFT code, with a search for lower electronic states (66 atoms): 338 s on 16 vCPUs (AMD EPYC).", "rev-vdW-DF2 single points on 2 structures in our DFT code, with a search for lower electronic states (66 atoms): 793 s on 16 vCPUs (Intel Xeon).", "RPBE single points on 2 structures in our DFT code, with a search for lower electronic states (66 atoms): 955 s on 16 vCPUs (Intel Xeon).", "r²SCAN+rVV10 force constants by finite differences in our DFT code, 3 runs (66 atoms): 880 to 2,203 s each on 16 vCPUs (AMD EPYC, Intel Xeon)."]}